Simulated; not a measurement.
{"formula": "SrCu2O3", "space_group": "Cmmm", "property": "dielectric response", "method": {"name": "PBEsol+U (U = 7 eV on Cu) perturbation theory, at 0 K, in its magnetic order and averaged over that order's domains", "program": "dft", "known_error": "In our tests of PBEsol on magnetic insulators, nearly all with a U, the electronic permittivity was typically 17% above the measured one (17 crystals, whose mean errors ran from 5 to 40%), and the static one typically 15% off, mostly too high, and at worst by about 43% (19, many measured at room temperature)."}, "notes": ["The indices and the reflectance, at normal incidence, hold well below the gap and above the vibrations, and the polarisability is by Clausius and Mossotti's relation. A single permittivity is a mean over directions, and the single index and the reflectance follow from the mean electronic permittivity. The principal indices are listed lowest first, and the birefringence is their spread.", "Tensors have x along a and y in the plane of a and b, and a Born tensor is that of the atom at its site's listed position, with a row for each direction of the field. An element's sites are numbered in the structure's order.", "The listed frequencies are harmonic, at Γ and transverse, with each degenerate set given once. Stability away from Γ wasn't calculated.", "The remaining notes are on the crystal's structure and ground state.", "The measured crystal that matches it was made under high pressure, and may be only metastable at normal pressure.", "r²SCAN can choose the wrong magnetic order, or give one to a crystal that really has none."], "caution": "Some of these results are doubtful; see the notes after them.", "structure": {"cell": {"a": 3.919, "b": 11.526, "c": 3.505}, "sites": [["Sr", "2a", 0, 0, 0], ["Cu", "4j", 0, 0.3347, 0.5], ["O", "2c", 0.5, 0, 0.5], ["O", "4j", 0, 0.1703, 0.5]], "relaxed_in": "r²SCAN", "starting_structure": "a calculated one from the Materials Project"}, "values": {"static_permittivity": 13.5, "electronic_permittivity": 7.65, "ionic_permittivity": 5.89, "refractive_index": 2.77, "principal_refractive_indices": [1.894, 2.737, 3.446], "birefringence": 1.552, "reflectance_below_the_gap": 0.22, "electronic_polarisability_Å3_per_formula_unit": 12.9, "static_permittivity_tensor": [[18.5, 0, 0], [0, 12.6, 0], [0, 0, 9.57]], "electronic_permittivity_tensor": [[11.9, 0, 0], [0, 7.49, 0], [0, 0, 3.59]], "born_charges_e": [{"site": "Sr", "mean": 2.61, "tensor": [[2.3, 0, 0], [0, 2.64, 0], [0, 0, 2.9]]}, {"site": "Cu", "mean": 1.79, "tensor": [[2.66, 0, 0], [0, 2.3, 0], [0, 0, 0.4]]}, {"site": "O1", "mean": -2.13, "tensor": [[-1.74, 0, 0], [0, -3.07, 0], [0, 0, -1.57]]}, {"site": "O2", "mean": -2.03, "tensor": [[-2.94, 0, 0], [0, -2.08, 0], [0, 0, -1.07]]}], "infrared_active_frequencies_cm-1": [110, 146, 146, 167, 246, 280, 506, 509, 590], "permittivity_that_each_adds": [0.06, 0.89, 0.44, 0.81, 1.05, 0.76, 1.0, 0.49, 0.4], "other_optical_frequencies_cm-1": [123, 187, 214, 293, 523, 542], "highest_polar_longitudinal_frequency_cm-1": 655}, "ground_state": {"method": "r²SCAN", "program": "dft", "energy_above_hull_meV_per_atom": 8, "magnetic_order": "antiferromagnetic"}, "notes_on_the_results": {"notes": ["Perturbation theory here doesn't take r²SCAN with spin, so the crystal was relaxed again in PBEsol+U, with a U of 7 eV on Cu. These results are for that crystal, and the structure that is given is the one from which it began. The new cell is 0.7% smaller, and its gap on the k-mesh is 1.28 eV.", "Of the 5.89 that the ions add to the mean permittivity, 1.05 comes from the vibration at 246 cm⁻¹ (kinetic energy 80% O and 17% Cu), 1.00 from that at 506 cm⁻¹ (82% O and 18% Cu) and 0.89 from that at 146 cm⁻¹ (40% Sr, 40% O and 20% Cu). The polar vibrations' mean frequency, weighted by what each adds and taken over inverse squares, is 215 cm⁻¹.", "The lowest optical vibration's kinetic energy is 61% O, 24% Sr and 15% Cu, and the highest one's 91% O.", "With so narrow a gap the electronic permittivity can be far off.", "Whether it has a gap depends on its magnetic state, since it is a metal in at least one other that was tried.", "The structure's symmetry forbids piezoelectricity.", "A separate calculation in HSE06, on the structure that is given, gave a mean electronic permittivity of 4.57. HSE06 was usually the nearer to measurement in our tests on magnets, so this record's electronic permittivity and indices may be too high by more than its known error says. But with so narrow a gap HSE06's can be far off too.", "The remaining notes are on the crystal's structure and ground state.", "The crystal's relaxation began in space group Pmmn with 12 atoms in the primitive cell, and ended within 0.03 Å of the higher symmetry of space group Cmmm.", "Without a U, the gap in r²SCAN of a compound with moments on an open d shell can be several times too narrow."]}, "run_times": {"this_property": ["PBEsol+U single point, 4 runs (24 atoms, spin-polarised): from 23 s (16 k-points, light settings) to 58 s (30 k-points) on 4 vCPUs (Intel Xeon), summing to 2.7 min.", "PBEsol+U search for the lowest filling of the orbitals, 2 runs (24 atoms, spin-polarised, light settings): 15 s (12 k-points) and 34 s (8 k-points) on 4 vCPUs (Intel Xeon).", "PBEsol+U relaxation, 2 runs (24 atoms, spin-polarised): 27 s (112 k-points, 2 steps) and 75 s (30 k-points, 12 steps) on 16 vCPUs (AMD EPYC).", "PBEsol+U single point with band energies, 5 runs (24 atoms, 112 k-points, spin-polarised): from 15 s (bands at 30 k-points) to 71 s (bands at 102 k-points) on 16 vCPUs (AMD EPYC), summing to 2.6 min.", "PBEsol+U DFPT Γ-point phonons, permittivity and Born charges with their ground state (24 atoms, 72 k-points, 480-point k-mesh for the field's response in a reduced basis, spin-polarised): 34 min on 32 vCPUs (Intel Xeon).", "Together these used 20 vCPU-hours."]}}